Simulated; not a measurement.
{"formula": "GdIn3", "space_group": "Pm-3m", "property": "relaxed structure and ground state", "method": {"name": "revPBE+D3", "program": "dft", "in_general": "The crystal is relaxed with density functional theory in a plane-wave PAW code, using revPBE+D3, with spin. That is revPBE, a GGA functional, with the D3(BJ) correction for dispersion forces. DFT starts from a learned potential's guess (PET-MAD or PET-OMat) where that lies near the starting structure, and from the starting structure too where the guess goes far. A few collinear magnetic orders are tried wherever a moment survives, and the relaxation keeps the starting symmetry unless such an order lowers it. All this is at 0 K, for perfectly ordered crystals, without zero-point energy, spin–orbit coupling or a Hubbard U."}, "values": {"volume_Å3_per_atom": 23.96, "density_g_per_cm3": 8.69, "formation_energy_eV_per_atom": -0.503, "band_gap_eV": 0.0, "magnetic_order": "antiferromagnetic", "net_spin_moment_μB_per_formula_unit": 0.0, "largest_atomic_spin_moment_μB": 7.02}, "structure": {"cell": {"a": 4.576}, "sites": [["Gd", "1a", 0, 0, 0], ["In", "3c", 0, 0.5, 0.5]], "relaxed_in": "revPBE+D3", "starting_structure": "a calculated one from the Materials Project", "before_relaxation": {"space_group": "Pm-3m", "cell": {"a": 4.639}, "sites": [["Gd", "1a", 0, 0, 0], ["In", "3c", 0, 0.5, 0.5]]}}, "notes_on_the_results": {"notes": ["Relaxed GdIn₃: space group Pm-3m, 4 atoms in the primitive cell, 23.96 Å³ per atom, 8.69 g/cm³", "Neighbours: Gd has 12 In at 3.24 Å [cuboctahedron]. In has 4 Gd at 3.24 Å and 8 In at 3.24 Å [cuboctahedron].", "Formation energy: −0.503 eV per atom, from hcp Gd (space group P6_3/mmc, antiferromagnetic in revPBE+D3, unlike the real metal) and fcc In (space group Fm-3m, not its usual form).", "Magnetism: antiferromagnetic, with no net moment. Spins are opposed in 1/3 of the Gd–Gd pairs at 4.58 Å and in 2/3 at 6.47 Å. The spins form alternating (100) layers, 4.6 Å apart. The moments within atomic spheres, whose radii are about 0.4 of each atom's shortest bond and so grow with it, are Gd ±7.02 μB.", "This is the lowest state found from four collinear starts. On the structure relaxed from parallel spins, rougher runs with fewer k-points give the states these energies in meV per Gd, by the share of Gd–Gd pairs that are opposed: this order (1/3 at 4.58 Å), −14.8; 2/3 at 4.58 Å, −12.7; parallel, 0; all at 4.58 Å, +5.9. With the full k-points, and relaxed only where that promised a gain, this state lies 12.2 meV per Gd below parallel spins. Relaxing this order promised next to no gain, so its structure is the one to which the parallel start relaxed.", "Band gap (revPBE+D3): none, so it is a metal. The density of states at the Fermi level, averaged over about 0.1 eV, is 0.59 per eV per atom."]}, "run_times": {"this_calculation": ["revPBE+D3 single point, 6 runs (spin-polarised): from 4 s (4 atoms, 5×5×5 k-mesh) to 6 s (8 atoms, 250 k-points, light settings) on 4 vCPUs (AMD EPYC), summing to 28 s.", "revPBE+D3 single point (8 atoms, 1,728 k-points, spin-polarised): 11 s on 16 vCPUs (AMD EPYC).", "revPBE+D3 relaxation (4 atoms, 500 k-points, spin-polarised, 5 steps): 7 s on 4 vCPUs (AMD EPYC).", "revPBE+D3 relaxation, 2 runs (4 atoms, spin-polarised, 2 steps): 6 s (2,916 k-points) and 8 s (3,456 k-points) on 16 vCPUs (AMD EPYC).", "revPBE+D3 single point with band energies (8 atoms, 1,728 k-points, bands at 121 k-points, spin-polarised): 53 s on 16 vCPUs (Intel Xeon).", "s-dftd3, D3 dispersion energies at several volumes (4 atoms): 1 s on 4 vCPUs (Intel Xeon).", "Together these used 23 vCPU-minutes."]}}